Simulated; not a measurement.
{"property": "capture of carriers at a defect's level", "host": "4H-SiC", "formula": "SiC", "space_group": "P6_3mc", "defect": "C on a site of Si next to N on a site of C", "symbol": "C_Si–N_C", "level": "(0/-1)", "lies_on": "the hexagonal site of C and the quasi-cubic site of Si", "series": ["Capture at the levels of C_Si–N_C in 4H-SiC", "Capture at the (0/-1) level of C_Si in 4H-SiC, alone and with a neighbouring defect", "Capture at the (0/-1) level of N_C in 4H-SiC, alone and with a neighbouring defect"], "method": "Every value is calculated by DFT, and not measured, in our plane-wave PAW DFT code. Each is under its method's name: the screened hybrid HSE06; DD-r²SCAN, which is r²SCAN with a share of 1/ε∞ = 0.151 of unscreened exact exchange; the middle-range hybrid HISS; or plain r²SCAN, whose gap is too narrow. The cell has 160 sites, on r²SCAN's lattice, with a shifted 2×2×2 k-mesh and smooth cutoffs centred on 480 eV (HSE06 and HISS) and 510 eV (DD-r²SCAN and r²SCAN). Each charge's start came from a search of many sites, shapes and spins in r²SCAN and HSE06, on an earlier build. HSE06 relaxed those starts. To find two states that a downhill path joins, one charge's structure is then given the other charge and relaxed. Each method relaxed both states at those spins, and followed each along the line through the minima, with closed shells kept unpolarised. Lower electronic states were searched for at both minima's structures, and not at the other points. The points take a looser SCF tolerance than the default, which moved a test's energy by under 0.2 meV. Where the carrier leaves its orbital on the defect, the difference of the two curves is extended as a straight line. Levels have Kumagai and Oba's correction (Phys. Rev. B 89, 195205), and count from that method's own band edges. The ions beyond the cell are added, as a second vibration that a point charge displaces, to the relaxation energies, Huang–Rhys factors, light, barriers and cross-sections. Cross-sections follow Alkauskas, Yan and Van de Walle (Phys. Rev. B 90, 075202), on each method's anharmonic curves. All take HSE06's electron–phonon coupling with the bands within 26 meV of the edge, uncorrected for the cell's charge, and a point charge's Sommerfeld factor at HSE06's harmonic mean mass. That analysis is by our own code. There is no spin–orbit coupling, dispersion term, vibrational entropy or narrowing of the gap by vibrations.", "lab_check": {"result": "This kind missed most of the marks that were set before it was compared with measurements. Only its levels passed. The figures are HSE06's, mostly for Si, Ge and GaN, and no gate oxide or silicon nitride was checked.", "levels": "Passed in HSE06 and DD-r²SCAN, and missed in the other two. 55 of 57 were found, and missed by 0.13 eV on average (10% of the gap), and by up to 0.67. DD-r²SCAN's missed by 0.13, HISS's by 0.18 and r²SCAN's by 0.28. Differences within a host missed by 0.14 eV, which is 90% of their mean size, though those over 0.2 eV had the right sign in 93% of pairs. The only three in oxides (Ga₂O₃ and ZnO) were all about 0.4 eV too shallow (34 to 71% of their depth). HSE06's gaps of GaN and AlN are 8% too narrow, and the other hybrids' 5 to 16% too wide. Oxides' gaps may be further off.", "relaxation_energies": "Missed. 20 were too large by 0.17 eV on average (53% of the measured mean), as an offset and not a factor, and the other hybrids' were larger still. In GaN about 0.07 eV of that comes from how the measured ones are defined. Changes within a host were good to 28%, and those over 0.1 eV had the right sign in 96% of pairs. Ten phonon energies were 37% too low, largely as they leave out the ions beyond the cell.", "light": "Missed. All 16 energies were too low, by 0.45 eV on average (17%; DD-r²SCAN's missed by 12% and HISS's by 11%) and by up to 1.3 in ZnO, though changes over 0.2 eV within a host all had the right sign. Ten widths in GaN were within 11% on average, but their order was unreliable.", "cross_sections": "Missed badly. 30 of 44 got a value. The 16 that release under three times their relaxation energy were off by a median factor of 10, and by up to 10⁵. The other 14 were off by a median factor of about 6,000, and by up to 10¹⁰ or more, nearly all too low, as were all 7 at attractive centres.", "barriers": "Missed. The cross-sections' own had a value for only 11, which missed by 0.02 eV on average, or as much as their size. Of the 16 classical barriers on the curves, 8 were under 0.1 eV, and the rest were 0.12 to 2.3 eV. So a high barrier or a small cross-section here doesn't show that the real capture is slow."}, "known_error": "A random sample, of 69 levels of 25 defects, was repeated in HSE06 in a cell about twice as large, at one k-point. In gaps over 2 eV the levels moved by 0.3% of the gap on average, the relaxation energies by 1.5% of their mean and the barriers by 5% of theirs. In narrower gaps those were 1.3%, 7% and 27%, the last mostly in a few cases. Cross-sections typically moved under twofold, but at worst by over 10⁵ (in Ge). By the later, fuller set of those repeats, about one in nine distances between the minima, and one in seven Huang–Rhys factors, moved by 10% or more. Searching 26 crossings in all coordinates changed their barriers by about 20% of their mean, and lowered 5 by over 0.1 eV. In a small cell, VASP's HSE06 repeated 172 sums of the two relaxation energies to 0.3% of their mean in the wider gaps, and to 0.5% in the narrower. In one more it ended in another electronic state, and was 55% higher. A barrier that rests on an extended curve is rough. Searching 61 defects again, with three times the random moves, found a lower state at 7 of their 183 stable charges (4%).", "definitions": "Q is the mass-weighted distance along the straight line from the higher charge's minimum (x = 0) to the lower's (x = 1). A charge's relaxation energy is its energy at the other's structure above its own minimum. Its phonon energy is from the cell's curvature along Q about that minimum, and its Huang–Rhys factor counts the phonons in its relaxation. A barrier on the curves is the least classical energy at which the two states meet, with the carrier at its band's edge. Tunnelling or a crossing off the line can make a real activation energy far lower, and a repulsive centre's field adds to it. Marcus's is (released − λ)²/4λ, for the mean relaxation energy λ, where the two are within twofold. A capture is inverted if it releases more than the final charge's relaxation energy. Light's energies are vertical ones, between the level and that band's edge. They're given where they lie in the gap and both charges keep the carrier on the defect, and don't show that it glows. A width is at half height, for a Gaussian. It takes one vibration along the line for all those in the cell, and so is narrower than they would give wherever soft and stiff ones both take part. A cross-section is for direct capture by many phonons alone, into one final structure, and is the coefficient over √(3kT/m), with the density-of-states mass. It leaves out capture through excited or hydrogen-like states, other vibrations, Auger capture and light, so a real one can be far larger. The carrier is taken to be in its band, though many oxides trap holes by themselves. A host's atom between the sites, with an empty site beside it, has sometimes just swung aside by about 1 Å, with its bonds whole. A small v is a vacancy.", "band_gap_eV": {"HSE06": 3.14, "DD-r²SCAN": 3.5, "HISS": 3.68, "r²SCAN": 2.61}, "level_above_valence_band_eV": {"HSE06": 2.85, "DD-r²SCAN": 3.08, "HISS": 3.3, "r²SCAN": 2.49}, "distance_between_the_minima_u½Å": {"HSE06": 1.12, "DD-r²SCAN": 1.21, "HISS": 1.22, "r²SCAN": 1.13}, "longest_move_of_an_atom_Å": {"HSE06": 0.25, "DD-r²SCAN": 0.27, "HISS": 0.27, "r²SCAN": 0.26}, "part_of_each_relaxation_energy_from_ions_beyond_the_cell_eV": 0.09, "states": [{"charge": 0, "net_spin_μB": 1, "structure_in_HSE06": "One C lies 0.54 Å from a 4-fold site of Si, with 3 C at 1.57 Å. One N lies 0.33 Å from a 4-fold site of C, with 3 Si at 1.77 Å. Those two atoms are 2.75 Å apart.", "relaxation_energy_eV": {"HSE06": 0.74, "DD-r²SCAN": 0.84, "HISS": 0.9, "r²SCAN": 0.73}, "phonon_energy_meV": {"HSE06": 64, "DD-r²SCAN": 64, "HISS": 65, "r²SCAN": 63}, "Huang_Rhys_factor": {"HSE06": 11.0, "DD-r²SCAN": 13.0, "HISS": 13.0, "r²SCAN": 11.0}}, {"charge": -1, "net_spin_μB": 0, "structure_in_HSE06": "One C lies 0.79 Å from a 4-fold site of Si, with 3 C at 1.60 to 1.61 Å. One N lies 0.32 Å from a 4-fold site of C, with 3 Si at 1.76 to 1.77 Å. Those two atoms are 3.00 Å apart.", "relaxation_energy_eV": {"HSE06": 0.47, "DD-r²SCAN": 0.52, "HISS": 0.57, "r²SCAN": 0.42}, "phonon_energy_meV": {"HSE06": 58, "DD-r²SCAN": 59, "HISS": 62, "r²SCAN": 55}, "Huang_Rhys_factor": {"HSE06": 7.2, "DD-r²SCAN": 8.1, "HISS": 8.5, "r²SCAN": 6.8}}], "electron_capture": {"reaction": "C_Si–N_C(0) + e⁻ → C_Si–N_C(-1)", "centre": "neutral", "energy_released_eV": {"HSE06": 0.29, "DD-r²SCAN": 0.42, "HISS": 0.38, "r²SCAN": 0.12}, "barrier_on_the_curves_eV": {"HSE06": 0.02, "DD-r²SCAN": 0.01, "HISS": 0.02, "r²SCAN": 0.08}, "Marcus's_barrier_eV": {"HSE06": 0.04, "DD-r²SCAN": 0.03, "HISS": 0.04, "r²SCAN": 0.09}, "absorbed_light_that_frees_the_carrier_eV": {"HSE06": 1.03, "DD-r²SCAN": 1.26, "HISS": 1.28, "r²SCAN": 0.85}, "direct_multiphonon_cross_section_at_300_K_cm²": {"HSE06": 4.8e-15, "DD-r²SCAN": 9.6e-15, "HISS": 5.2e-15, "r²SCAN": 6.6e-16}, "its_range_among_the_hybrids_in_decades": 0.3, "in_HSE06": {"coupling_eV_per_u½Å": 0.065, "coupling_taken_at": "C_Si–N_C(-1)", "Sommerfeld_factor_at_300_K": 1.0, "coefficient_at_300_K_cm³_per_s": 9.5e-08, "cross_section_cm²": {"150 K": 7.1e-15, "450 K": 3.8e-15}, "its_activation_energy_near_300_K_eV": -0.02}}, "hole_capture": {"reaction": "C_Si–N_C(-1) + h⁺ → C_Si–N_C(0)", "centre": "attractive", "energy_released_eV": {"HSE06": 2.85, "DD-r²SCAN": 3.08, "HISS": 3.3, "r²SCAN": 2.49}, "barrier_rests_on_an_extended_curve_in": "HSE06, DD-r²SCAN and r²SCAN", "Marcus's_barrier_eV": {"HSE06": 2.09, "DD-r²SCAN": 2.11, "HISS": 2.24, "r²SCAN": 1.59}, "emitted_light_eV": {"HSE06": 2.11, "DD-r²SCAN": 2.24, "HISS": 2.4, "r²SCAN": 1.76}, "its_width_at_0_K_eV": {"HSE06": 0.6, "DD-r²SCAN": 0.64, "HISS": 0.66, "r²SCAN": 0.6}, "doubts_on_the_cross_section": "In HSE06 the capture releases over three times its relaxation energy, where one vibration gives far too little, and other routes usually take over. An attractive centre often captures much faster through its hydrogen-like states.", "direct_multiphonon_cross_section_at_300_K_cm²": {"HSE06": 1.6e-21, "DD-r²SCAN": 6.2e-22, "HISS": 1.8e-22, "r²SCAN": 1.2e-19}, "its_range_among_the_hybrids_in_decades": 0.9, "in_HSE06": {"coupling_eV_per_u½Å": 0.03, "coupling_taken_at": "C_Si–N_C(0)", "Sommerfeld_factor_at_300_K": 13.0, "coefficient_at_300_K_cm³_per_s": 1.5e-14, "cross_section_cm²": {"150 K": 9.2e-22, "450 K": 6e-21}, "its_activation_energy_near_300_K_eV": 0.06}}, "agreement_between_methods": {"the_level_lies": {"in the gap's upper half": "HSE06, DD-r²SCAN, HISS and r²SCAN"}, "the_lower_barrier_on_the_curves_is": {"the electron's": "HSE06, DD-r²SCAN, HISS and r²SCAN"}, "the_electron's_capture_is": {"not inverted": "HSE06, DD-r²SCAN, HISS and r²SCAN"}, "the_hole's_capture_is": {"inverted": "HSE06, DD-r²SCAN, HISS and r²SCAN"}, "range_of_λ_among_the_hybrids_as_percent_of_its_mean": 19}, "atoms_in_HSE06": {"orbital_that_takes_the_carrier": "By Löwdin's projections at x = 0.5 and one k-point, which can make like atoms differ, it has 48% on C1 (mostly p), and 5% on the half of the atoms that is furthest from the defect.", "bonds_and_near_distances_that_change_most_Å_from_0_to_-1": ["Si6–C7 1.900 → 1.953", "C5–Si4 1.890 → 1.941", "Si5–C6 1.891 → 1.941", "C4–C1 1.568 → 1.606", "C3–C1 1.567 → 1.605", "C2–Si6 1.905 → 1.867"], "columns": "atom | place at x = 0, in Å from the defect's middle | move to x = 1, in Å | moments at x = 0 and 1, in μB | Bader charges likewise", "nearest_atoms": ["C1 | -1.12 -0.65 0.47 | -0.20 -0.12 0.09 | 0.47 0.00 | -0.05 -0.30", "N1 | 1.12 0.65 -0.47 | 0.00 0.00 0.00 | 0.02 0.00 | -2.35 -2.36", "C2 | -0.76 -0.44 1.97 | 0.01 0.01 0.03 | 0.04 0.00 | -2.06 -2.18", "C3 | -2.11 0.34 -0.24 | -0.02 0.02 -0.02 | 0.04 0.00 | -2.05 -2.16", "C4 | -0.76 -2.00 -0.24 | 0.01 -0.03 -0.01 | 0.04 0.00 | -2.05 -2.16", "Si1 | 0.91 0.53 -2.21 | -0.01 0.00 0.01 | 0.00 0.00 | 2.94 2.94", "Si2 | 2.41 -0.34 0.23 | 0.00 0.00 0.00 | 0.00 0.00 | 2.94 2.94", "Si3 | 0.91 2.26 0.23 | 0.00 0.00 0.00 | 0.00 0.00 | 2.94 2.94", "Si4 | -3.77 -0.42 0.30 | 0.06 -0.02 0.02 | 0.04 0.00 | 2.85 2.85", "Si5 | -2.25 -3.05 0.30 | 0.01 0.06 0.02 | 0.04 0.00 | 2.85 2.85", "Si6 | -2.25 -1.30 2.79 | 0.01 0.01 -0.06 | 0.04 0.00 | 2.83 2.84", "C5 | -5.29 0.49 -0.34 | 0.01 -0.01 0.01 | 0.01 0.00 | -2.86 -2.85", "C6 | -2.22 -4.83 -0.35 | -0.01 0.01 0.01 | 0.01 0.00 | -2.85 -2.85", "C7 | -2.23 -1.29 4.68 | -0.01 0.00 -0.01 | 0.01 0.00 | -2.85 -2.85"]}, "curves_in_HSE06": {"columns": "x | Q in u½Å | the cell's energy in eV above its own minimum, of C_Si–N_C(0) | of C_Si–N_C(-1). Brackets mark a point that the curve leaves out, as one charge's electrons are changing their state there or before it, and a dash one that wasn't obtained.", "points": ["-1.91 | -2.13 | 2.608 | (3.410)", "-1.44 | -1.61 | 1.419 | 2.240", "-0.98 | -1.09 | 0.622 | 1.402", "-0.48 | -0.53 | 0.141 | 0.778", "0.00 | 0.00 | 0.000 | 0.377", "0.25 | 0.28 | 0.038 | 0.224", "0.50 | 0.56 | 0.155 | 0.107", "0.75 | 0.84 | 0.357 | 0.029", "1.00 | 1.12 | 0.652 | 0.000", "1.56 | 1.74 | 1.694 | 0.189", "1.97 | 2.20 | 2.791 | 0.637", "2.39 | 2.67 | (4.118) | 1.422", "2.81 | 3.14 | – | 2.612"]}, "host_crystal": {"primitive_cell_Å": ["3.0779 0.0000 0.0000", "-1.5390 2.6655 0.0000", "0.0000 0.0000 10.0772"], "supercell_matrix": [[0, 4, 0], [2, -1, -1], [-5, -2, 0]], "nearest_image_Å": 12.3, "means_over_directions_in_r²SCAN": {"optical_permittivity": 6.64, "static_permittivity": 10.0, "mean_longitudinal_optical_phonon_meV": 121}, "masses_of_one_band_and_valley_in_HSE06": {"electron": {"density_of_states": 0.35, "harmonic_mean": 0.34}, "hole": {"density_of_states": 1.6, "harmonic_mean": 0.68}}}, "run_times": ["HSE06 relaxation and search for lower electronic states in our DFT code, 3 runs (160 atoms): 27 to 33 s each on one H100.", "HSE06 in our DFT code: both charges' relaxations, the points of both curves, and the searches for lower electronic states (160 atoms): 203 s on one H100.", "HSE06 relaxation of the perfect supercell, and band edges in the primitive cell, in our DFT code (160 atoms): 14 s on one H200.", "HSE06 electron–phonon couplings with the band edges in our DFT code (160 atoms): 133 s on one H100.", "DD-r²SCAN in our DFT code: both charges' relaxations, the points of both curves, and the searches for lower electronic states (160 atoms): 272 s on one H100.", "DD-r²SCAN relaxation of the perfect supercell, and band edges in the primitive cell, in our DFT code (160 atoms): 15 s on one H200.", "HISS in our DFT code: both charges' relaxations, the points of both curves, and the searches for lower electronic states (160 atoms): 240 s on one H100.", "HISS relaxation of the perfect supercell, and band edges in the primitive cell, in our DFT code (160 atoms): 38 s on one H200.", "r²SCAN in our DFT code: both charges' relaxations, the points of both curves, and the searches for lower electronic states (160 atoms): 1,213 s on 32 vCPUs (AMD EPYC 9755).", "r²SCAN relaxation of the perfect supercell, and band edges in the primitive cell, in our DFT code (160 atoms): 17 s on 32 vCPUs (AMD EPYC)."]}